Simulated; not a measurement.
{"formula": "Cs2AgAl3F12", "space_group": "R-3m", "property": "refractive index and optical absorption", "method": {"name": "r²SCAN by independent particles, moved to HSE06's gap, without excitons, local fields, phonons or spin–orbit coupling", "program": "dft", "known_error": "In our tests on 54 crystals with direct gaps over 1.2 eV, it missed the refractive index measured below the gap by 3% on average, while Abbe numbers were about a quarter too high, and absorption near the edge was often only half the measured."}, "notes": ["The onsets rest on HSE06's gap, which is too narrow in such halides, and leave out excitons, which lower a real edge and so take back part of that error. In our tests on five, that gap lay from 1.5 eV under the measured edge of absorption to 0.3 above it.", "The remaining notes are on the crystal's structure and ground state.", "r²SCAN puts Cu's and Ag's filled d levels too high, so such a compound's gap is typically 1 to 2 eV too narrow, and can close."], "caution": "Some of these results are doubtful; see the notes after them.", "structure": {"cell": {"a": 7.039, "c": 18.521}, "sites": [["Cs", "6c", 0, 0, 0.382], ["Ag", "3a", 0, 0, 0], ["Al", "9d", 0.5, 0, 0.5], ["F", "18h", 0.1248, 0.8752, 0.1648], ["F", "18h", 0.1632, 0.8368, 0.7382]], "relaxed_in": "r²SCAN", "starting_structure": "a calculated one from the Alexandria database"}, "values": {"refractive_index_at_long_wavelengths": 1.46, "electronic_permittivity": 2.12, "refractive_index_at_589_nm": 1.46, "birefringence_at_long_wavelengths": 0.002, "birefringence_at_589_nm": 0.002, "abbe_number": 100, "onset_of_direct_absorption_at_1_per_μm_eV": 8.3, "onset_above_band_gap_eV": 2.51, "onset_of_direct_absorption_at_10_per_μm_eV": 9.07, "direct_absorption_at_589_nm_per_μm": 0, "efficiency_of_an_ideal_solar_cell_0.5_μm_thick_by_direct_absorption_percent": 0.0}, "ground_state": {"method": "r²SCAN", "program": "dft", "energy_above_hull_meV_per_atom": 0, "magnetic_order": "none"}, "notes_on_the_results": {"notes": ["Every transition is moved up by 1.52 eV, which makes the least direct gap 5.81 eV, as in HSE06. The band gap in HSE06 is 5.79 eV, and without phonons nothing is absorbed between the two.", "The transition across r²SCAN's least direct gap, at Γ, is forbidden or nearly so: its Kane energy 2|p|²/m is under 0.01 eV. The first transition at that point whose mean Kane energy is 1 eV or more lies 2.92 eV higher.", "Direct absorption that is under 1 per μm, but can still matter in a thick piece, begins at the least direct gap of 5.81 eV.", "Some polarisation reaches 1 per μm at 6.70 eV, but from 6.75 to 8.28 eV none does, and only at 8.34 eV do they all. By axis, it is first reached at 8.29 eV across c and 6.70 eV along c. In between, the strongest absorption falls back to 0.00 per μm, at 7.66 eV.", "Up to 13 eV, the mean ε₂, smoothed by 0.1 eV, has peaks of 1.1 at 9.7 eV and 1.5 at 12.6 eV.", "Spin–orbit coupling, which is left out, narrows the band gap by 0.07 eV, and may move the onsets by as much.", "A weaker band lies below the main absorption, and the onset at 1 per μm may be either's."]}, "run_times": {"this_property": ["HSE06 single point with band energies (18 atoms, 25 k-points, bands at 3 k-points): 13 s on 16 vCPUs (AMD EPYC).", "r²SCAN single point with independent-particle optics (18 atoms, 4×4×4 k-mesh, 121 bands, k·p interpolation between the k-points): 27 s on 4 vCPUs (AMD EPYC).", "r²SCAN single point with independent-particle optics (18 atoms, 4×4×4 k-mesh, 1 k-point for the optics, 32 empty bands): 8 s on 4 vCPUs (AMD EPYC).", "Together these used 5.8 vCPU-minutes."]}}